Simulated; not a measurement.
{"formula": "AgCrTiS4", "space_group": "I2_12_12_1", "property": "pair of antisites", "of": {"defect": "Cr and Ti on each other's sites", "charge": 0}, "method": {"name": "r²SCAN supercell, relaxed in a fixed cell", "program": "dft", "known_error": "It wasn't checked against measurement; in our tests larger cells changed it by up to 0.52 eV, and may change it by more where the two atoms aren't neighbours or leave their sites."}, "notes": ["Two nearby atoms of unlike elements, from among Ag, Cr and Ti, were exchanged in an antiferromagnetic supercell of 84 atoms that repeats every 10.3 Å, and all atoms were relaxed in the fixed cell.", "Only the neutral defect was calculated, though in a crystal with a gap a charged one may cost less.", "The remaining notes are on the crystal's structure and ground state.", "r²SCAN can choose the wrong magnetic order, or give one to a crystal that really has none."], "caution": "Some of these results are doubtful; see the notes after them.", "structure": {"cell": {"a": 7.219, "b": 7.321, "c": 10.19}, "sites": [["Ag", "4c", 0, 0.25, 0.1274], ["Cr", "4a", 0.4984, 0, 0.25], ["Ti", "4b", 0.25, 0.7665, 0], ["S", "8d", 0.0031, 0.4764, 0.5114], ["S", "8d", 0.2201, 0.2516, 0.7376]], "relaxed_in": "r²SCAN", "starting_structure": "a calculated one from the Materials Project"}, "values": {"energy_to_exchange_two_nearby_atoms_eV": -0.01}, "ground_state": {"method": "r²SCAN", "program": "dft", "energy_above_hull_meV_per_atom": 4, "magnetic_order": "antiferromagnetic"}, "notes_on_the_results": {"notes": ["The cheapest pair is Cr–Ti (3.55 Å), whose exchange takes −0.01 eV. Since that is below zero, the crystal is lower with some atoms exchanged than in this order.", "The mean distance to the atoms that were nearest to each site goes from 2.43 to 2.45 Å with Ti on Cr's site (6 S, which end at 2.38 to 2.54 Å) and from 2.45 to 2.43 Å with Cr on Ti's site (6 S).", "The exchanged atoms' moments: Cr +2.7 μB, against −2.8 on its own site. Each is counted in a sphere whose size follows the atom's shortest bond, so part of a change can come from that. It has a net moment of 6.00 μB. The crystal's gap in r²SCAN is 0.19 eV, and the swap leaves no level deep in it, and no free electrons or holes.", "A learned potential (PET-OMat) gave DFT its first guesses, and found no other low minimum by pushing the atoms around this pair, leaving aside any in which it goes back. Also relaxed: Cr–Ti (3.69 Å), 0.01 eV higher. Further pairs were relaxed only with that potential, which puts Ag–Ti (4.39 Å), Ag–Cr (4.25 Å), Ag–Cr (4.23 Å) and 3 more higher, though it can misrank them.", "The remaining notes are on the crystal's structure and ground state.", "Calculated moments can open a gap as narrow as this crystal's in one that is really a metal, as r²SCAN's do in TaSe₂, though a real gap may also be wider."]}, "run_times": {"this_property": ["The learned potential PET-OMat, relaxations of a supercell with an antisite pair (84 atoms, 8 defect positions): 82 s on 16 vCPUs (AMD EPYC).", "r²SCAN relaxation in a fixed cell, 5 runs (84 atoms, 8 k-points, spin-polarised): from 68 s (5 steps) to 2.9 min (7 steps) on 16 vCPUs, summing to 9.8 min.", "r²SCAN single point, 10 runs (spin-polarised): from 34 s (84 atoms, 8 k-points) to 5.9 min (84 atoms, 36 k-points) on 16 vCPUs, summing to 20 min.", "r²SCAN single point (28 atoms, 24 k-points, spin-polarised): 36 s on 4 vCPUs (AMD EPYC).", "Together these used 8.4 vCPU-hours.", "Its runs, timed or not, include those on the perfect crystal."]}}